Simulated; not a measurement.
{"formula": "KBiSnBr6", "space_group": "P4_2nm", "property": "relaxed structure and formation energy", "method": {"name": "r²SCAN+rVV10", "program": "dft"}, "notes": ["A learned potential took the relaxation's first steps, and DFT finished it. No distortion of lower symmetry was looked for, except any that an order of spins or orbitals brings, so the crystal may be unstable against one.", "The values with spin–orbit coupling rest on a further run, with no atom moved. All the others leave it out. In our tests on four compounds of Pb, formation energies lay 0.12 eV per atom below measured enthalpies on average without the coupling, and 0.03 below with it.", "The hull is built from a list of measured and predicted phases of these elements, in the same method. Most of those were relaxed by a learned potential and then loosely by DFT, which in a few left the potential's cell as it was.", "Without spin–orbit coupling, which lowers free atoms of Tl, Pb, Bi and Po, the cohesive energy is too high.", "A label such as Br1 counts that element's sites, in the structure's order.", "The formation energy is relative to bcc K, rhombohedral Bi, grey Sn and solid Br₂.", "Our list of phases has no other structure of this formula, so none was compared.", "Without spin–orbit coupling, the gap in r²SCAN+rVV10 of a compound of Pb, Bi or Po can be far wider than the real one, as it is in PbTe and Bi₂Te₃.", "With spin–orbit coupling a gap in r²SCAN+rVV10 is usually too narrow, so it needn't be nearer the real one than the gap without."], "values": {"formation_energy_eV_per_atom": -1.04, "energy_above_hull_meV_per_atom": 62, "cohesive_energy_eV_per_atom": 2.8, "band_gap_eV": 2.37, "gap_is_direct": false, "least_direct_gap_eV": 2.5, "density_g_per_cm3": 4.19, "volume_Å3_per_atom": 37.28, "magnetic_order": "none", "formation_energy_with_spin_orbit_eV_per_atom": -0.995, "band_gap_with_spin_orbit_eV": 1.53, "least_direct_gap_with_spin_orbit_eV": 1.71, "dimensions_of_bonding": 3, "is_polar": true, "nearest_neighbours_Å": {"Bi–Br": 2.86, "Sn–Br": 2.92, "K–Br": 3.16}, "neighbours": {"K": "6 Br (2 at 3.16 and 4 at 3.20 Å) [KBr₆ octahedron, angles 80 to 97°]", "Bi": "6 Br (4 at 2.86 and 2 at 2.89 Å) [BiBr₆ octahedron, angles 80 to 94°]", "Sn": "6 Br (2 at 2.92, 2 at 2.97 and 2 at 2.99 Å) [SnBr₆ octahedron, angles 79 to 94°]", "Br1": "1 Bi at 2.89 Å, 1 Sn at 2.92 Å and 1 K at 3.16 Å", "Br2": "1 Bi at 2.86 Å, 1 Sn at 2.97 Å and 1 K at 3.20 Å", "Br3": "1 Bi at 2.86 Å, 1 Sn at 2.99 Å and 1 K at 3.20 Å"}, "lowest_mixture_of_other_formulas": [{"formula": "K2BiBr5", "space_group": "Pnma", "share_of_atoms": 0.444, "formation_energy_eV_per_atom": -1.449, "structure_is_by_analogy": true}, {"formula": "SnBr2", "space_group": "Pnma", "share_of_atoms": 0.333, "formation_energy_eV_per_atom": -0.832, "structure_is_from": "the Materials Project"}, {"formula": "BiBr3", "space_group": "C2/m", "share_of_atoms": 0.222, "formation_energy_eV_per_atom": -0.814, "structure_is_from": "the Materials Project"}], "energy_above_that_mixture_meV_per_atom": 62}, "structure": {"cell": {"a": 7.101, "c": 13.308}, "sites": [["K", "2a", 0, 0, 0], ["Bi", "2a", 0, 0, 0.3334], ["Sn", "2a", 0, 0, 0.6685], ["Br", "4c", 0.1856, 0.1856, 0.4993], ["Br", "4c", 0.2053, 0.2053, 0.184], ["Br", "4c", 0.2158, 0.2158, 0.8235]], "relaxed_in": "r²SCAN+rVV10", "before_relaxation": {"source": "a calculated one from the Alexandria database", "space_group": "P4_2nm", "cell": {"a": 7.236, "c": 13.58}, "sites": [["K", "2a", 0, 0, 0], ["Bi", "2a", 0, 0, 0.3328], ["Sn", "2a", 0, 0, 0.6687], ["Br", "4c", 0.1812, 0.1812, 0.4989], ["Br", "4c", 0.205, 0.205, 0.1863], ["Br", "4c", 0.2174, 0.2174, 0.8216]]}}, "notes_on_the_results": {"notes": ["Through its 6 Br, Bi shares an edge with 1 Sn, and corners with 4 Sn. Through its 6 Br, Sn shares an edge with 1 Bi, and corners with 4 Bi. That count leaves out K.", "No moments survive from a start with parallel spins.", "The band gap is indirect, from Γ to a point near k = (0.44, 0, 0.03). The least direct gap lies at Γ. Here k is in the reciprocal axes of the conventional cell."], "on_the_method": {"known_error": "On compounds with a large volume per atom in our tests, it missed measured formation enthalpies by 0.06 eV per atom and volumes by 1.7% on average. Its competing phases and elements may have used any of our builds. Put on one zero, their energies agreed within 0.13 meV per atom in nine of ten, but about one magnetic run in fifty ended in another state."}}, "run_times": {"relaxation_and_ground_state": ["The learned potential PET-MAD, first guess at the structure, which DFT may not use (18 atoms): 17 s on 4 vCPUs (Intel Xeon).", "r²SCAN+rVV10 single point, 2 runs (18 atoms): 17 s (8 k-points) and 32 s (16 k-points, spin-polarised) on 4 vCPUs (Intel Xeon).", "r²SCAN+rVV10 relaxation, 2 runs (18 atoms): 16 s (64 k-points, 2 steps) and 19 s (16 k-points, 7 steps) on 16 vCPUs (Intel Xeon).", "r²SCAN+rVV10 single point with band energies, 3 runs (18 atoms, 16 k-points): from 12 s (bands at 15 k-points) to 19 s (bands at 22 k-points) on 16 vCPUs (Intel Xeon), summing to 43 s.", "r²SCAN+rVV10 single point with band energies (18 atoms, 16 k-points, bands at 6 k-points): 33 s on 4 vCPUs (Intel Xeon).", "r²SCAN+rVV10+SOC single point with band energies, 2 runs (18 atoms, 8 k-points): 18 s (with a search for the band edges over many further k-points) and 41 s (bands at 11 k-points) on 16 vCPUs (Intel Xeon).", "Together these used 43 vCPU-minutes."]}}